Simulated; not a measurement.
{"material": "amorphous Sc₂O₃ on InGaAs₂", "family": "amorphous insulators on silicon, germanium and other cubic channels", "design": {"channel": "InGaAs2", "host": "Sc", "guest": null, "share": 0.5, "nitrogen": 0}, "what": "one periodic stack of amorphous Sc₂O₃ and InGaAs₂(001), with two interfaces", "formula": "Ga24In24Sc58As40O99", "method": "A stack is periodic, with two abrupt interfaces on InGaAs₂(001), and has no native oxide, interlayer, hydrogen or fixed charge. Both of the channel's faces end in Ga and In. The insulator has just enough extra anions to take the electrons of the faces' cut bonds. The channel is an unstrained, ordered cell of eight atoms, and not a random alloy. The insulator was melted and quenched between the faces by the learned potential PET-MAD, with every mass set to 25 u, under restraints that keep the channel whole, its back bonds free of anions, the anions apart and the film unpolarised. Then r²SCAN relaxed it for up to about eight steps at one k-point, with the channel's inner planes held, and lined up the two sides by the potentials at their atoms. The insulator's edges are medians over 6 cells of the glass alone, which PET-MAD quenched and r²SCAN relaxed. They are from PBE0 with 1/ε∞ of exact exchange, in one snapshot of PET-MAD's zero-point and 300 K vibrations. The channel's edges are HSE06's at r²SCAN's lattice, with the valence edge raised as spin–orbit coupling raises r²SCAN's. The code is our DFT code, but for the channel's lattice and spin–orbit shift and the glass's ε∞, which are VASP's.", "check_against_measurements": {"summary": "This method failed its check, against internal photoemission from one group on 12 channels and photoemission from seven groups on silicon. Between channels, a change in the insulator's conduction edge over the channel's valence edge was 0.68 eV off (root mean square), where 0.5 was allowed and predicting no change gives 0.70. A change of insulator was 0.69 eV off for electrons, against 0.64, and 0.87 for holes, against 0.92. Without silica, both were about twice as far off as predicting no change. Against internal photoemission, the conduction edges of insulators other than silica lay 0.5 eV too low on silicon, on average, and 0.5 eV too high on germanium. Barriers for holes were 0.7 eV too high on average, and Al₂O₃'s and HfO₂'s on silicon 0.9 to 2.3 eV too high. Nine of the alloy channels weren't compared, SiGe among them. The channel's gap, which the barrier for electrons subtracts, is unchecked, as are the density, the permittivity and the bonds.", "properties": {}}, "caveats": ["The potential feels no long-range field, and it sets where the ions near the interface end up, and so the interface's dipole. Melting eight pairs again in r²SCAN moved their mean barriers by up to 0.7 eV, and the standard errors leave that out.", "A stack has a gap if r²SCAN gives it over 0.3 eV at its one k-point. The others are averaged in, and the mean is unsound if they are the majority.", "By our own rule, a cell is partly crystallised if its cations' strongest Bragg peak is over half a perfect crystal's. Glassy ones have 0.15 to 0.4 of it, and some lie between.", "The hybrid's gaps of these glasses can miss those of real films by about 2 eV either way. Silica's is 9.9 eV against a measured 8.9 (Afanas'ev and Stesmans, 2000)."], "this_stack": {"electron_barrier_ev": 2.66, "hole_barrier_ev": 2.596, "r2scan_gap_at_one_k_point_ev": 1.34}, "mean_of_all_stacks": {"electron_barrier_ev": 2.674, "hole_barrier_ev": 2.582, "percent_with_a_gap": 100.0}, "partly_crystallised": false, "strongest_bragg_peak_of_the_cations": 0.412, "mean_atom_of_the_channel_faces": {"bonds_to_insulator_anions": 2.062, "bonds_to_insulator_cations": 0.188, "bonds_along_the_face": 0.0, "share_with_under_four_bonds": 0.062}, "largest_force_left_ev_angstrom": 0.335, "quench_ps": 13.8, "structure_from_learned_potential": {"lattice_angstrom": [[11.782, 0.0, 0.0], [0.0, 11.782, 0.0], [0.0, 0.0, 32.684]], "sites_fractional": [["Ga", 0.9546, 0.9665, 0.4493], ["In", 0.2606, 0.2928, 0.4615], ["Ga", 0.0221, 0.5334, 0.4522], ["In", 0.2348, 0.7432, 0.4527], ["Ga", 0.5225, 0.0064, 0.4445], ["In", 0.7323, 0.2294, 0.4444], ["Ga", 0.4602, 0.5182, 0.4638], ["In", 0.7625, 0.7386, 0.4511], ["As", 0.1129, 0.3787, 0.4098], ["As", 0.3797, 0.1354, 0.4131], ["As", 0.1059, 0.8743, 0.4074], ["As", 0.3754, 0.6284, 0.4067], ["As", 0.6011, 0.3858, 0.4135], ["As", 0.8815, 0.119, 0.4023], ["As", 0.6157, 0.8572, 0.4041], ["As", 0.8903, 0.6225, 0.4027], ["Ga", 0.999, 0.249, 0.361], ["In", 0.2496, 0.0042, 0.364], ["Ga", 0.0023, 0.7507, 0.3592], ["In", 0.2467, 0.4977, 0.3611], ["Ga", 0.4984, 0.2541, 0.364], ["In", 0.7444, 0.9929, 0.3596], ["Ga", 0.4949, 0.7452, 0.3597], ["In", 0.7429, 0.4922, 0.3627], ["As", 0.1151, 0.125, 0.3154], ["As", 0.385, 0.375, 0.3154], ["As", 0.1151, 0.625, 0.3154], ["As", 0.385, 0.875, 0.3154], ["As", 0.6151, 0.125, 0.3154], ["As", 0.885, 0.375, 0.3154], ["As", 0.6151, 0.625, 0.3154], ["As", 0.885, 0.875, 0.3154], ["Ga", 0.0, 0.0, 0.2703], ["In", 0.25, 0.25, 0.2703], ["Ga", 0.0, 0.5, 0.2703], ["In", 0.25, 0.75, 0.2703], ["Ga", 0.5, 0.0, 0.2703], ["In", 0.75, 0.25, 0.2703], ["Ga", 0.5, 0.5, 0.2703], ["In", 0.75, 0.75, 0.2703], ["As", 0.1151, 0.375, 0.2253], ["As", 0.385, 0.125, 0.2253], ["As", 0.1151, 0.875, 0.2253], ["As", 0.385, 0.625, 0.2253], ["As", 0.6151, 0.375, 0.2253], ["As", 0.885, 0.125, 0.2253], ["As", 0.6151, 0.875, 0.2253], ["As", 0.885, 0.625, 0.2253], ["Ga", 0.0, 0.25, 0.1802], ["In", 0.25, 0.0, 0.1802], ["Ga", 0.0, 0.75, 0.1802], ["In", 0.25, 0.5, 0.1802], ["Ga", 0.5, 0.25, 0.1802], ["In", 0.75, 0.0, 0.1802], ["Ga", 0.5, 0.75, 0.1802], ["In", 0.75, 0.5, 0.1802], ["As", 0.1151, 0.125, 0.1352], ["As", 0.385, 0.375, 0.1352], ["As", 0.1151, 0.625, 0.1352], ["As", 0.385, 0.875, 0.1352], ["As", 0.6151, 0.125, 0.1352], ["As", 0.885, 0.375, 0.1352], ["As", 0.6151, 0.625, 0.1352], ["As", 0.885, 0.875, 0.1352], ["Ga", 0.0017, 0.0064, 0.091], ["In", 0.2445, 0.2566, 0.087], ["Ga", 0.0027, 0.5029, 0.0883], ["In", 0.2531, 0.7461, 0.0887], ["Ga", 0.5001, 0.0059, 0.091], ["In", 0.7468, 0.2527, 0.0906], ["Ga", 0.4993, 0.508, 0.0902], ["In", 0.752, 0.7463, 0.0892], ["As", 0.132, 0.4007, 0.0366], ["As", 0.3962, 0.1378, 0.044], ["As", 0.1272, 0.8904, 0.0465], ["As", 0.3971, 0.639, 0.0388], ["As", 0.6269, 0.3967, 0.0485], ["As", 0.8919, 0.1378, 0.0437], ["As", 0.6161, 0.8828, 0.0474], ["As", 0.8917, 0.6278, 0.0421], ["Ga", 0.9656, 0.311, 0.0069], ["In", 0.2835, 0.992, 0.0016], ["Ga", 0.006, 0.7749, 0.0041], ["In", 0.3128, 0.5082, 0.9818], ["Ga", 0.5055, 0.2845, 0.0043], ["In", 0.7815, 0.9762, 0.0072], ["Ga", 0.495, 0.7912, 0.9943], ["In", 0.7498, 0.5119, 0.9925], ["O", 0.4201, 0.4158, 0.8806], ["Sc", 0.4492, 0.4283, 0.7782], ["O", 0.5324, 0.0547, 0.9211], ["Sc", 0.0615, 0.8275, 0.7409], ["Sc", 0.562, 0.0882, 0.8556], ["O", 0.9964, 0.9046, 0.6359], ["O", 0.3797, 0.1484, 0.5846], ["Sc", 0.3712, 0.0185, 0.8012], ["Sc", 0.7337, 0.6676, 0.547], ["O", 0.7125, 0.4915, 0.5687], ["O", 0.2127, 0.9041, 0.8785], ["Sc", 0.6317, 0.2265, 0.763], ["Sc", 0.6927, 0.1656, 0.9248], ["O", 0.8327, 0.8919, 0.4754], ["Sc", 0.8909, 0.0981, 0.7605], ["O", 0.3376, 0.9712, 0.6543], ["O", 0.9215, 0.348, 0.5671], ["O", 0.7414, 0.7904, 0.8918], ["O", 0.1947, 0.2513, 0.735], ["O", 0.9192, 0.996, 0.8126], ["O", 0.9812, 0.4903, 0.5069], ["O", 0.9652, 0.838, 0.8798], ["Sc", 0.8231, 0.4344, 0.5186], ["Sc", 0.0209, 0.5505, 0.7416], ["Sc", 0.7376, 0.5092, 0.7056], ["O", 0.2004, 0.6181, 0.8476], ["O", 0.8158, 0.6029, 0.9366], ["Sc", 0.7194, 0.1153, 0.5994], ["Sc", 0.4449, 0.0334, 0.5431], ["Sc", 0.9553, 0.1605, 0.52], ["O", 0.3809, 0.1055, 0.8623], ["Sc", 0.6331, 0.9142, 0.9179], ["O", 0.655, 0.6478, 0.7331], ["O", 0.9337, 0.7085, 0.7479], ["O", 0.1793, 0.8789, 0.6992], ["Sc", 0.8977, 0.1433, 0.8548], ["O", 0.1017, 0.6491, 0.4782], ["O", 0.7778, 0.2298, 0.8031], ["O", 0.396, 0.8439, 0.8004], ["Sc", 0.305, 0.5479, 0.5983], ["O", 0.4298, 0.4476, 0.6183], ["O", 0.9407, 0.9581, 0.7269], ["O", 0.0251, 0.5423, 0.8995], ["O", 0.8243, 0.5492, 0.6539], ["O", 0.2278, 0.0347, 0.944], ["Sc", 0.7759, 0.765, 0.745], ["O", 0.4262, 0.6605, 0.5807], ["O", 0.9387, 0.2451, 0.7294], ["Sc", 0.9075, 0.35, 0.7851], ["O", 0.2166, 0.8844, 0.5962], ["Sc", 0.3484, 0.8885, 0.7082], ["Sc", 0.154, 0.9726, 0.648], ["O", 0.8878, 0.677, 0.5742], ["O", 0.1505, 0.2716, 0.5145], ["Sc", 0.0748, 0.2993, 0.6958], ["Sc", 0.6981, 0.9761, 0.5126], ["O", 0.8976, 0.4217, 0.8441], ["Sc", 0.5101, 0.6598, 0.6997], ["Sc", 0.8188, 0.7107, 0.6325], ["O", 0.1474, 0.8494, 0.7915], ["Sc", 0.801, 0.2347, 0.6834], ["O", 0.5886, 0.5322, 0.6651], ["O", 0.1202, 0.4725, 0.699], ["O", 0.369, 0.0324, 0.7396], ["Sc", 0.1894, 0.9101, 0.5367], ["Sc", 0.2573, 0.5834, 0.7022], ["O", 0.9963, 0.2056, 0.8069], ["O", 0.5189, 0.6641, 0.8708], ["O", 0.037, 0.8306, 0.5416], ["O", 0.068, 0.7637, 0.9502], ["O", 0.6636, 0.6961, 0.6077], ["O", 0.777, 0.6, 0.4942], ["Sc", 0.8155, 0.8897, 0.8449], ["Sc", 0.6474, 0.6383, 0.9136], ["O", 0.4099, 0.5001, 0.7151], ["O", 0.5311, 0.1076, 0.7961], ["O", 0.8335, 0.2789, 0.4946], ["Sc", 0.0827, 0.4703, 0.8457], ["O", 0.0662, 0.4304, 0.7853], ["O", 0.0294, 0.0637, 0.882], ["Sc", 0.2206, 0.1735, 0.5613], ["O", 0.39, 0.883, 0.9684], ["Sc", 0.356, 0.8011, 0.6178], ["Sc", 0.0071, 0.2008, 0.6172], ["Sc", 0.0953, 0.9461, 0.9174], ["O", 0.4597, 0.8899, 0.5782], ["O", 0.7415, 0.0189, 0.9494], ["O", 0.1588, 0.6587, 0.746], ["Sc", 0.7063, 0.3443, 0.8464], ["Sc", 0.0357, 0.6599, 0.5378], ["Sc", 0.1009, 0.9755, 0.8301], ["O", 0.7865, 0.8959, 0.6083], ["O", 0.593, 0.2489, 0.8789], ["O", 0.4869, 0.2988, 0.7373], ["O", 0.0605, 0.0845, 0.5722], ["Sc", 0.2771, 0.7155, 0.7886], ["O", 0.5174, 0.6279, 0.4976], ["O", 0.7355, 0.0337, 0.8678], ["O", 0.6014, 0.3789, 0.7993], ["Sc", 0.1586, 0.2535, 0.7954], ["O", 0.5225, 0.9108, 0.8654], ["Sc", 0.5487, 0.3897, 0.9236], ["Sc", 0.5426, 0.7858, 0.8268], ["Sc", 0.887, 0.7592, 0.9253], ["Sc", 0.8688, 0.4488, 0.9064], ["O", 0.499, 0.9336, 0.4945], ["Sc", 0.0852, 0.3988, 0.5508], ["O", 0.5943, 0.5285, 0.9577], ["O", 0.2824, 0.649, 0.6459], ["O", 0.7087, 0.8182, 0.8014], ["O", 0.1774, 0.3331, 0.8548], ["O", 0.1486, 0.5531, 0.5667], ["O", 0.8212, 0.2561, 0.8946], ["Sc", 0.9395, 0.9326, 0.5772], ["O", 0.9357, 0.3251, 0.6534], ["O", 0.6928, 0.4647, 0.8902], ["Sc", 0.4712, 0.7706, 0.5242], ["O", 0.2103, 0.0878, 0.8063], ["O", 0.6507, 0.0822, 0.4654], ["O", 0.2956, 0.7954, 0.5103], ["O", 0.6155, 0.2689, 0.9634], ["O", 0.8648, 0.4759, 0.7451], ["Sc", 0.142, 0.6636, 0.9045], ["O", 0.8775, 0.3868, 0.9705], ["O", 0.3669, 0.723, 0.7287], ["O", 0.7456, 0.1233, 0.7278], ["O", 0.6532, 0.8156, 0.536], ["O", 0.8824, 0.8487, 0.9802], ["O", 0.7844, 0.8053, 0.6845], ["O", 0.3905, 0.5812, 0.804], ["O", 0.0265, 0.0453, 0.4892], ["O", 0.2812, 0.5907, 0.9264], ["O", 0.3655, 0.4145, 0.4862], ["Sc", 0.3524, 0.1993, 0.7278], ["Sc", 0.4417, 0.0967, 0.6368], ["O", 0.7188, 0.2769, 0.6236], ["Sc", 0.6121, 0.8682, 0.611], ["O", 0.8372, 0.0594, 0.5483], ["O", 0.5961, 0.7724, 0.9523], ["O", 0.6116, 0.0708, 0.5533], ["O", 0.489, 0.7976, 0.6611], ["Sc", 0.5001, 0.3801, 0.6796], ["Sc", 0.5631, 0.548, 0.6045], ["Sc", 0.8215, 0.409, 0.614], ["O", 0.8578, 0.1073, 0.6409], ["O", 0.6024, 0.0334, 0.6351], ["O", 0.3409, 0.3039, 0.799], ["O", 0.6809, 0.3476, 0.7052], ["Sc", 0.3391, 0.2786, 0.8583], ["O", 0.1055, 0.1416, 0.6606], ["O", 0.4112, 0.3668, 0.9689], ["Sc", 0.3727, 0.5723, 0.8664], ["Sc", 0.8644, 0.9535, 0.6698], ["Sc", 0.365, 0.9853, 0.9081], ["O", 0.2793, 0.0492, 0.5239], ["O", 0.1423, 0.2995, 0.5954], ["O", 0.4089, 0.2289, 0.6708]]}, "structure_after_r2scan": {"lattice_angstrom": [[11.782, 0.0, 0.0], [0.0, 11.782, 0.0], [0.0, 0.0, 32.684]], "sites_fractional": [["Ga", 0.9635, 0.9902, 0.4506], ["In", 0.2785, 0.285, 0.4609], ["Ga", 0.0189, 0.5106, 0.4518], ["In", 0.226, 0.7259, 0.4537], ["Ga", 0.5149, 0.9846, 0.4465], ["In", 0.7112, 0.2135, 0.4396], ["Ga", 0.4792, 0.5087, 0.4628], ["In", 0.7691, 0.7497, 0.4566], ["As", 0.1196, 0.3666, 0.4097], ["As", 0.3835, 0.1262, 0.413], ["As", 0.1071, 0.875, 0.4108], ["As", 0.3806, 0.6265, 0.4083], ["As", 0.5995, 0.3822, 0.4099], ["As", 0.8791, 0.1232, 0.4001], ["As", 0.6191, 0.8505, 0.4038], ["As", 0.8898, 0.6245, 0.4068], ["Ga", 0.0002, 0.2504, 0.3605], ["In", 0.2478, 0.0007, 0.3649], ["Ga", 0.001, 0.7505, 0.3614], ["In", 0.2478, 0.4974, 0.3626], ["Ga", 0.4958, 0.2497, 0.3628], ["In", 0.743, 0.9906, 0.3599], ["Ga", 0.4941, 0.7441, 0.3598], ["In", 0.7471, 0.4968, 0.3638], ["As", 0.1151, 0.125, 0.3154], ["As", 0.385, 0.375, 0.3154], ["As", 0.1151, 0.625, 0.3154], ["As", 0.385, 0.875, 0.3154], ["As", 0.6151, 0.125, 0.3154], ["As", 0.885, 0.375, 0.3154], ["As", 0.6151, 0.625, 0.3154], ["As", 0.885, 0.875, 0.3154], ["Ga", 0.0, 0.0, 0.2703], ["In", 0.25, 0.25, 0.2703], ["Ga", 0.0, 0.5, 0.2703], ["In", 0.25, 0.75, 0.2703], ["Ga", 0.5, 0.0, 0.2703], ["In", 0.75, 0.25, 0.2703], ["Ga", 0.5, 0.5, 0.2703], ["In", 0.75, 0.75, 0.2703], ["As", 0.1151, 0.375, 0.2253], ["As", 0.385, 0.125, 0.2253], ["As", 0.1151, 0.875, 0.2253], ["As", 0.385, 0.625, 0.2253], ["As", 0.6151, 0.375, 0.2253], ["As", 0.885, 0.125, 0.2253], ["As", 0.6151, 0.875, 0.2253], ["As", 0.885, 0.625, 0.2253], ["Ga", 0.0, 0.25, 0.1802], ["In", 0.25, 0.0, 0.1802], ["Ga", 0.0, 0.75, 0.1802], ["In", 0.25, 0.5, 0.1802], ["Ga", 0.5, 0.25, 0.1802], ["In", 0.75, 0.0, 0.1802], ["Ga", 0.5, 0.75, 0.1802], ["In", 0.75, 0.5, 0.1802], ["As", 0.1151, 0.125, 0.1352], ["As", 0.385, 0.375, 0.1352], ["As", 0.1151, 0.625, 0.1352], ["As", 0.385, 0.875, 0.1352], ["As", 0.6151, 0.125, 0.1352], ["As", 0.885, 0.375, 0.1352], ["As", 0.6151, 0.625, 0.1352], ["As", 0.885, 0.875, 0.1352], ["Ga", 0.0029, 0.0033, 0.0903], ["In", 0.2436, 0.2556, 0.0868], ["Ga", 0.0026, 0.5004, 0.0879], ["In", 0.2524, 0.745, 0.0876], ["Ga", 0.5019, 0.0026, 0.0908], ["In", 0.75, 0.2479, 0.0901], ["Ga", 0.4982, 0.5062, 0.0899], ["In", 0.7539, 0.743, 0.0895], ["As", 0.1282, 0.3961, 0.0353], ["As", 0.3909, 0.1289, 0.0442], ["As", 0.1166, 0.8788, 0.0433], ["As", 0.3921, 0.6282, 0.0379], ["As", 0.6193, 0.3856, 0.0487], ["As", 0.89, 0.1268, 0.0422], ["As", 0.6162, 0.8754, 0.0473], ["As", 0.8821, 0.6144, 0.0412], ["Ga", 0.9619, 0.3003, 0.0061], ["In", 0.28, 0.9803, 0.0016], ["Ga", 0.9933, 0.755, 0.0013], ["In", 0.305, 0.4986, 0.9789], ["Ga", 0.4944, 0.2762, 0.0044], ["In", 0.7848, 0.9573, 0.0054], ["Ga", 0.4966, 0.7764, 0.9956], ["In", 0.738, 0.4912, 0.9913], ["O", 0.4065, 0.384, 0.8791], ["Sc", 0.4358, 0.3879, 0.78], ["O", 0.5333, 0.0305, 0.9231], ["Sc", 0.0372, 0.7778, 0.74], ["Sc", 0.5567, 0.0596, 0.8545], ["O", 0.9756, 0.8457, 0.6348], ["O", 0.3627, 0.0991, 0.5879], ["Sc", 0.3496, 0.9808, 0.8059], ["Sc", 0.7157, 0.6329, 0.541], ["O", 0.7062, 0.4533, 0.568], ["O", 0.1768, 0.8328, 0.882], ["Sc", 0.617, 0.1888, 0.7642], ["Sc", 0.6805, 0.1476, 0.9268], ["O", 0.8415, 0.9113, 0.4723], ["Sc", 0.8679, 0.0544, 0.7614], ["O", 0.3214, 0.9205, 0.6567], ["O", 0.9118, 0.304, 0.5618], ["O", 0.7315, 0.7582, 0.8904], ["O", 0.1751, 0.2045, 0.7396], ["O", 0.9058, 0.9567, 0.8129], ["O", 0.984, 0.4529, 0.5055], ["O", 0.9489, 0.7788, 0.8677], ["Sc", 0.815, 0.4135, 0.5186], ["Sc", 0.003, 0.5034, 0.7391], ["Sc", 0.7237, 0.4711, 0.7045], ["O", 0.1868, 0.5828, 0.8435], ["O", 0.8002, 0.5764, 0.9364], ["Sc", 0.7055, 0.0639, 0.6024], ["Sc", 0.4415, 0.989, 0.5479], ["Sc", 0.9, 0.1609, 0.5222], ["O", 0.3752, 0.0721, 0.864], ["Sc", 0.6427, 0.892, 0.9173], ["O", 0.6431, 0.6091, 0.7327], ["O", 0.9068, 0.6588, 0.7388], ["O", 0.1488, 0.8399, 0.6992], ["Sc", 0.8824, 0.099, 0.8574], ["O", 0.0992, 0.6235, 0.4786], ["O", 0.7614, 0.1896, 0.8041], ["O", 0.3752, 0.806, 0.804], ["Sc", 0.2984, 0.505, 0.5988], ["O", 0.4233, 0.4044, 0.6175], ["O", 0.8953, 0.8958, 0.7291], ["O", 0.0039, 0.5301, 0.8951], ["O", 0.8094, 0.5048, 0.6509], ["O", 0.2317, 0.0081, 0.9412], ["Sc", 0.7575, 0.7363, 0.7402], ["O", 0.4165, 0.6166, 0.5807], ["O", 0.9252, 0.1943, 0.7299], ["Sc", 0.8946, 0.3083, 0.7861], ["O", 0.2107, 0.8159, 0.5995], ["Sc", 0.3135, 0.8522, 0.713], ["Sc", 0.1373, 0.9224, 0.6439], ["O", 0.8763, 0.6381, 0.5714], ["O", 0.1979, 0.2601, 0.517], ["Sc", 0.0625, 0.2487, 0.6972], ["Sc", 0.6944, 0.9593, 0.5111], ["O", 0.8792, 0.3884, 0.8434], ["Sc", 0.4927, 0.6155, 0.7032], ["Sc", 0.8073, 0.6605, 0.6279], ["O", 0.1259, 0.8025, 0.7903], ["Sc", 0.7895, 0.1954, 0.6843], ["O", 0.5731, 0.4975, 0.6652], ["O", 0.1087, 0.4246, 0.6988], ["O", 0.3427, 0.9953, 0.7439], ["Sc", 0.1824, 0.8642, 0.5433], ["Sc", 0.242, 0.5401, 0.7033], ["O", 0.9781, 0.1671, 0.8098], ["O", 0.5046, 0.6335, 0.8701], ["O", 0.0268, 0.7933, 0.5392], ["O", 0.0562, 0.7412, 0.9477], ["O", 0.6515, 0.6628, 0.6011], ["O", 0.7828, 0.5624, 0.4924], ["Sc", 0.8003, 0.8447, 0.8408], ["Sc", 0.6324, 0.6163, 0.9135], ["O", 0.3961, 0.4604, 0.7165], ["O", 0.5179, 0.0717, 0.7962], ["O", 0.7932, 0.2634, 0.4927], ["Sc", 0.0687, 0.4399, 0.8452], ["O", 0.048, 0.3947, 0.7861], ["O", 0.0078, 0.0102, 0.8863], ["Sc", 0.2136, 0.1287, 0.5581], ["O", 0.3898, 0.8684, 0.9713], ["Sc", 0.3546, 0.7516, 0.6212], ["Sc", 0.9988, 0.143, 0.6186], ["Sc", 0.0964, 0.9169, 0.9243], ["O", 0.4658, 0.8397, 0.5805], ["O", 0.7418, 0.0034, 0.9484], ["O", 0.1359, 0.6165, 0.7451], ["Sc", 0.6979, 0.3134, 0.8465], ["Sc", 0.0285, 0.6202, 0.5377], ["Sc", 0.0727, 0.9092, 0.8349], ["O", 0.7654, 0.8753, 0.6063], ["O", 0.5825, 0.2193, 0.8791], ["O", 0.4755, 0.2628, 0.7384], ["O", 0.0718, 0.0065, 0.5822], ["Sc", 0.2561, 0.6731, 0.7889], ["O", 0.5388, 0.603, 0.503], ["O", 0.7241, 0.9929, 0.8665], ["O", 0.5901, 0.3444, 0.7996], ["Sc", 0.1416, 0.2007, 0.8004], ["O", 0.5107, 0.8825, 0.8686], ["Sc", 0.5363, 0.3684, 0.9222], ["Sc", 0.5263, 0.7574, 0.8283], ["Sc", 0.8848, 0.719, 0.9198], ["Sc", 0.8563, 0.4262, 0.9054], ["O", 0.4957, 0.9036, 0.4959], ["Sc", 0.0871, 0.3581, 0.5484], ["O", 0.5778, 0.5081, 0.9567], ["O", 0.2794, 0.6021, 0.6478], ["O", 0.689, 0.7826, 0.7983], ["O", 0.1642, 0.2996, 0.8555], ["O", 0.1407, 0.5109, 0.5677], ["O", 0.8095, 0.2223, 0.894], ["Sc", 0.9275, 0.8912, 0.5759], ["O", 0.9284, 0.2769, 0.652], ["O", 0.6805, 0.4362, 0.8902], ["Sc", 0.4562, 0.7335, 0.5273], ["O", 0.1872, 0.0359, 0.8142], ["O", 0.6385, 0.0692, 0.4659], ["O", 0.2917, 0.7536, 0.5127], ["O", 0.6038, 0.2546, 0.9639], ["O", 0.8515, 0.4209, 0.7414], ["Sc", 0.1321, 0.6565, 0.897], ["O", 0.8694, 0.3681, 0.9694], ["O", 0.3431, 0.6856, 0.7298], ["O", 0.7261, 0.0875, 0.7288], ["O", 0.694, 0.7864, 0.5163], ["O", 0.874, 0.8276, 0.9745], ["O", 0.742, 0.7681, 0.6762], ["O", 0.3744, 0.54, 0.803], ["O", 0.0134, 0.0839, 0.4912], ["O", 0.2676, 0.573, 0.9224], ["O", 0.3799, 0.4095, 0.4833], ["Sc", 0.3372, 0.164, 0.7334], ["Sc", 0.4187, 0.0562, 0.642], ["O", 0.7139, 0.2307, 0.6224], ["Sc", 0.6064, 0.8251, 0.6276], ["O", 0.8287, 0.0333, 0.5523], ["O", 0.5906, 0.7538, 0.9519], ["O", 0.6025, 0.0407, 0.5538], ["O", 0.4839, 0.7491, 0.6642], ["Sc", 0.4862, 0.3412, 0.6804], ["Sc", 0.5562, 0.5084, 0.604], ["Sc", 0.8146, 0.3595, 0.6123], ["O", 0.8466, 0.0627, 0.645], ["O", 0.5796, 0.995, 0.639], ["O", 0.3289, 0.2545, 0.7999], ["O", 0.6639, 0.3105, 0.7014], ["Sc", 0.3259, 0.2438, 0.86], ["O", 0.0941, 0.0936, 0.6632], ["O", 0.3973, 0.3511, 0.9683], ["Sc", 0.3585, 0.5404, 0.8653], ["Sc", 0.8483, 0.906, 0.6681], ["Sc", 0.3846, 0.9575, 0.9122], ["O", 0.2737, 0.9972, 0.5256], ["O", 0.1177, 0.2413, 0.5912], ["O", 0.3866, 0.1912, 0.6746]]}, "definitions": "The barrier for holes is the channel's valence edge less the insulator's, and that for electrons is the insulator's conduction edge less the channel's. By our own rule, the glass's valence edge passes over one filled level for every 20 anions, which in oxides usually puts it 0.2 to 0.7 eV under the highest, and with nitrogen can put it further. Its conduction edge passes over up to as many empty levels that are spread over fewer than ten atoms.", "run_times": ["r²SCAN and HSE06 on the channel's crystal in our DFT code (8 atoms): 279 s on 16 vCPUs (AMD EPYC).", "melt, quench and vibrations of the glass with PET-MAD, 6 runs (105 atoms): 959 to 2,937 s each on 4 vCPUs (AMD EPYC, Intel Xeon).", "r²SCAN relaxation of the glass in our DFT code, 6 runs (105 atoms): 75 to 466 s each on 16 vCPUs (AMD EPYC, Intel Xeon).", "levels of the glass in our DFT code, once with HSE06 and twice with dielectric-dependent PBE0, 6 runs (105 atoms): 253 to 497 s each on 16 vCPUs (AMD EPYC).", "melt and quench of the insulator on the channel with PET-MAD, 10 runs (245 atoms): 587 to 1,402 s each on 16 vCPUs (AMD EPYC, Intel Xeon).", "r²SCAN relaxation of the stack in our DFT code, 10 runs (245 atoms): 255 to 1,276 s each on 16 vCPUs (AMD EPYC, Intel Xeon)."]}